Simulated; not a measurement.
{"formula": "Rb3Ce3InS8", "space_group": "R-3m", "property": "relaxed structure and formation energy", "method": {"name": "r²SCAN+rVV10", "program": "dft", "known_error": "On compounds with a large volume per atom in our tests, it missed measured formation enthalpies by 0.06 eV per atom and volumes by 1.7% on average. Its competing phases and elements may have used any of our builds. Put on one zero, their energies agreed within 0.13 meV per atom in nine of ten, but about one magnetic run in fifty ended in another state."}, "notes": ["A learned potential took the relaxation's first steps, and DFT finished it. No distortion of lower symmetry was looked for, except any that an order of spins or orbitals brings, so the crystal may be unstable against one.", "The hull is built from a list of measured and predicted phases of these elements, in the same method. Most of those were relaxed by a learned potential and then loosely by DFT, which in a few left the potential's cell as it was.", "The states at the Fermi level are averaged over about 0.1 eV.", "A label such as S1 counts that element's sites, in the structure's order.", "The formation energy is relative to bcc Rb, fcc Ce, fcc In and orthorhombic S₈.", "Our list of phases has no other structure of this formula, so none was compared.", "r²SCAN leaves the 4f electron of trivalent Ce at the Fermi level, which can make an insulator a metal. A partly filled 4f shell has several states in r²SCAN, and a calculation can end in one that is up to 0.1 eV per atom above the lowest.", "r²SCAN+rVV10 can give a metal moments that are too large, or that the real one lacks, and can choose the wrong order.", "The moment on Ce is the spin alone, without the orbital moment, which opposes the spin and is usually larger."], "caution": "Some of these results are doubtful; see the notes after them.", "structure": {"cell": {"a": 8.179, "c": 23.177}, "sites": [["Rb", "9d", 0.5, 0, 0.5], ["Ce", "9e", 0.5, 0, 0], ["In", "3a", 0, 0, 0], ["S", "6c", 0, 0, 0.2677], ["S", "18h", 0.1603, 0.8397, 0.063]], "relaxed_in": "r²SCAN+rVV10", "before_relaxation": {"source": "a calculated one from the Alexandria database", "space_group": "R-3m", "cell": {"a": 8.25, "c": 23.392}, "sites": [["Rb", "9d", 0.5, 0, 0.5], ["Ce", "9e", 0.5, 0, 0], ["In", "3a", 0, 0, 0], ["S", "6c", 0, 0, 0.2687], ["S", "18h", 0.162, 0.838, 0.0622]]}}, "values": {"formation_energy_eV_per_atom": -1.814, "energy_above_hull_meV_per_atom": 55, "cohesive_energy_eV_per_atom": 4.67, "band_gap_eV": 0.0, "states_at_fermi_level_per_eV_per_atom": 0.99, "unenhanced_sommerfeld_coefficient_mJ_per_K2_per_mol_of_atoms": 2.33, "density_g_per_cm3": 3.89, "volume_Å3_per_atom": 29.84, "magnetic_order": "ferrimagnetic", "kind_of_order_is_decided_in_this_method": false, "net_moment_μB_per_formula_unit": 0.67, "dimensions_of_bonding": 3, "is_polar": false, "nearest_neighbours_Å": {"In–S": 2.7, "Ce–S": 2.81, "Rb–S": 3.32}, "neighbours": {"Rb": "6 S (2 at 3.32 and 4 at 3.34 Å)", "Ce": "6 S (2 at 2.81 and 4 at 2.82 Å) [CeS₆ octahedron, angles 82 to 98°]", "In": "6 S at 2.70 Å [InS₆ octahedron, angles 87 to 93°]", "S1": "3 Ce at 2.81 Å and 3 Rb at 3.32 Å", "S2": "1 In at 2.70 Å, 2 Ce at 2.82 Å and 2 Rb at 3.34 Å"}, "lowest_mixture_of_other_formulas": [{"formula": "RbCeS2", "space_group": "R-3m", "share_of_atoms": 0.495, "formation_energy_eV_per_atom": -2.128, "structure_is_from": "the Materials Project"}, {"formula": "RbInS2", "space_group": "C2/c", "share_of_atoms": 0.267, "formation_energy_eV_per_atom": -1.177, "structure_is_from": "the Materials Project"}, {"formula": "Ce3S5", "space_group": "Pnma", "share_of_atoms": 0.152, "formation_energy_eV_per_atom": -2.321, "structure_is_by_analogy": true}, {"formula": "RbCe2S6", "space_group": "Immm", "share_of_atoms": 0.086, "formation_energy_eV_per_atom": -1.725, "structure_is_by_analogy": true}], "energy_above_that_mixture_meV_per_atom": 55}, "notes_on_the_results": {"notes": ["Through its 6 S, Ce shares edges with 4 Ce and 2 In. Through its 6 S, In shares edges with 6 Ce. That count leaves out Rb.", "The magnetic order is undecided, since the lowest states are too close to rank with confidence.", "The magnetic order is in doubt, since the runs that ranked the orders may have filled the orbitals differently.", "Any gap is under 0.05 eV. Its Fermi level lies less than 0.1 eV above a gap of about 1.2 eV, with 2 electrons between them for every 15 atoms, and less than 0.1 eV below a gap of about 0.5 eV, with 1 hole between them for every 15 atoms."]}, "run_times": {"relaxation_and_ground_state": ["The learned potential PET-MAD, first guess at the structure, which DFT may not use (15 atoms): 11 s on 4 vCPUs (Intel Xeon).", "r²SCAN+rVV10 single point (15 atoms, 25 k-points, spin-polarised): 1.8 min on 4 vCPUs (Intel Xeon).", "r²SCAN+rVV10 single point, 4 runs (spin-polarised): from 35 s (15 atoms, 100 k-points, light settings) to 2.2 min (30 atoms, 50 k-points, light settings) on 16 vCPUs (Intel Xeon), summing to 5.0 min.", "r²SCAN+rVV10 relaxation (15 atoms, 108 k-points, spin-polarised, 5 steps): 3.2 min on 16 vCPUs (Intel Xeon).", "r²SCAN+rVV10 single point (15 atoms, 100 k-points, light settings): 18 s on 4 vCPUs (Intel Xeon).", "r²SCAN+rVV10 single point, 4 runs (spin-polarised): from 16 s (15 atoms, 100 k-points, light settings) to 2.8 min (30 atoms, 108 k-points) on 16 vCPUs (Intel Xeon), summing to 4.4 min.", "r²SCAN+rVV10 relaxation, 2 runs (spin-polarised, 4 steps): 69 s (15 atoms, 6×6×6 k-mesh) and 2.1 min (30 atoms, 108 k-points) on 16 vCPUs (Intel Xeon).", "r²SCAN+rVV10 single point with band energies, 2 runs (15 atoms, 6×6×6 k-mesh, spin-polarised): 71 s (bands at 14 k-points) and 84 s (bands at 157 k-points) on 16 vCPUs (Intel Xeon).", "Together these used 5.1 vCPU-hours."]}}